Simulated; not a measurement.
{"material": "amorphous Ta₀.₈Hf₀.₂O₂.₀₆N₀.₂₃ on 4H-SiC", "family": "amorphous insulators on GaN and silicon carbide", "design": {"channel": "4H-SiC", "host": "Ta", "guest": "Hf", "share": 0.2, "nitrogen": 0.1}, "what": "one periodic stack of amorphous Ta₀.₈Hf₀.₂O₂.₀₆N₀.₂₃ and 4H-SiC(0001), with two interfaces", "formula": "Hf6Ta24C120H24N8O72Si120", "method": "Quenched from the melt with the learned potential PET-MAD, and partly relaxed in r²SCAN with the channel's inner planes held. The barriers use this stack's line-up, HSE06 edges for the channel, and dielectric-dependent PBE0 edges for the vibrating glass. The channel is two mirrored halves, whose backs are capped with hydrogen and face each other across a gap.", "check_against_measurements": {"summary": "Barriers for holes were compared with 18 photoemission values from three groups, mostly of simple oxides on GaN. A change of insulator within one group's values was 0.63 eV off, against 1.03 eV for predicting no change, but among the metal oxides alone it was hardly better than predicting no change. Barriers for electrons failed the same check (1.6 eV off, no better than no change), and oxynitrides, the interface's own dipole and the other properties are unchecked.", "properties": {"barrier for holes": {"bar": "missed, with an error in a change of 0.63 eV, where 0.5 was allowed and predicting no change gives 1.03", "least_change_taken_as_resolved": "0.65 eV"}}, "failed": {"barrier for electrons": "an error in a change of 1.63 eV, against a bar of 0.50 and 1.60 for predicting no change"}}, "known_limit": "Against 12 measured cases on GaN and SiC, ten of this method's conduction edges were within about 0.8 eV, as often high as low. MgO's was about 3 eV too low, and that of an oxide of Al and Ti 1.5 eV too high. So a change in the barrier for electrons between insulators was no better than predicting none.", "caveats": ["By our own rule, a cell is partly crystallised if its cations' strongest Bragg peak is over half a perfect crystal's. Glassy ones have 0.15 to 0.4 of it, and some lie between.", "The hybrid's gaps of these glasses can miss those of real films by about 2 eV either way. Silica's is 9.9 eV against a measured 8.9 (Afanas'ev and Stesmans, 2000), and MgO's barriers on GaN are 2.3 eV for holes and 0.1 for electrons, against a measured 1.2 and 2.8 (Supardan and colleagues, 2019)."], "quench_ps": 13.8, "partly_crystallised": false, "strongest_bragg_peak_of_the_cations": 0.285, "barriers_ev": {"electrons": 0.152, "holes": 1.773}, "r2scan_gap_at_one_k_point_ev": 2.255, "largest_force_left_ev_angstrom": 0.19, "structure_from_learned_potential": {"lattice_angstrom": [[9.228, 5.328, 0.0], [-9.228, 5.328, 0.0], [0.0, 0.0, 46.197]], "sites_fractional": [["Si", 0.9973, 0.5006, 0.5931], ["Si", 0.1641, 0.835, 0.5922], ["Si", 0.0014, 0.0041, 0.5945], ["Si", 0.1665, 0.3338, 0.5927], ["Si", 0.3317, 0.6679, 0.5944], ["Si", 0.331, 0.1676, 0.5921], ["Si", 0.5005, 0.504, 0.5912], ["Si", 0.6697, 0.8355, 0.5943], ["Si", 0.4992, 0.0027, 0.5941], ["Si", 0.6637, 0.3377, 0.5934], ["Si", 0.8342, 0.6701, 0.5926], ["Si", 0.8328, 0.1742, 0.5944], ["C", 0.1651, 0.6671, 0.5798], ["C", 0.3332, 0.0015, 0.5793], ["C", 0.165, 0.1673, 0.579], ["C", 0.3322, 0.5027, 0.5799], ["C", 0.5012, 0.8349, 0.581], ["C", 0.498, 0.335, 0.5791], ["C", 0.668, 0.6703, 0.579], ["C", 0.8339, 0.0052, 0.5812], ["C", 0.6647, 0.1697, 0.5803], ["C", 0.832, 0.5022, 0.5794], ["C", 0.9994, 0.8372, 0.5794], ["C", 0.0004, 0.3357, 0.5797], ["Si", 0.1663, 0.6664, 0.5389], ["Si", 0.3335, 0.0003, 0.5387], ["Si", 0.1658, 0.1662, 0.5386], ["Si", 0.3328, 0.5006, 0.5388], ["Si", 0.5004, 0.8336, 0.5394], ["Si", 0.4998, 0.3333, 0.5385], ["Si", 0.6671, 0.6677, 0.5385], ["Si", 0.8335, 0.0012, 0.5395], ["Si", 0.6662, 0.167, 0.5392], ["Si", 0.8331, 0.5004, 0.5387], ["Si", 0.9999, 0.8343, 0.5387], ["Si", 0.9999, 0.3334, 0.5389], ["C", 0.1667, 0.5, 0.5252], ["C", 0.3333, 0.8333, 0.5252], ["C", 0.1667, 1.0, 0.5252], ["C", 0.3333, 0.3333, 0.5252], ["C", 0.5, 0.6667, 0.5252], ["C", 0.5, 0.1667, 0.5252], ["C", 0.6667, 0.5, 0.5252], ["C", 0.8333, 0.8333, 0.5252], ["C", 0.6667, 1.0, 0.5252], ["C", 0.8333, 0.3333, 0.5252], ["C", 0.0, 0.6667, 0.5252], ["C", 0.0, 0.1667, 0.5252], ["Si", 0.1667, 0.5, 0.4842], ["Si", 0.3333, 0.8333, 0.4842], ["Si", 0.1667, 1.0, 0.4842], ["Si", 0.3333, 0.3333, 0.4842], ["Si", 0.5, 0.6667, 0.4842], ["Si", 0.5, 0.1667, 0.4842], ["Si", 0.6667, 0.5, 0.4842], ["Si", 0.8333, 0.8333, 0.4842], ["Si", 0.6667, 1.0, 0.4842], ["Si", 0.8333, 0.3333, 0.4842], ["Si", 0.0, 0.6667, 0.4842], ["Si", 0.0, 0.1667, 0.4842], ["C", 0.1667, 0.6667, 0.4705], ["C", 0.3333, 0.0, 0.4705], ["C", 0.1667, 0.1667, 0.4705], ["C", 0.3333, 0.5, 0.4705], ["C", 0.5, 0.8333, 0.4705], ["C", 0.5, 0.3333, 0.4705], ["C", 0.6667, 0.6667, 0.4705], ["C", 0.8333, 0.0, 0.4705], ["C", 0.6667, 0.1667, 0.4705], ["C", 0.8333, 0.5, 0.4705], ["C", 0.0, 0.8333, 0.4705], ["C", 0.0, 0.3333, 0.4705], ["Si", 0.1667, 0.6667, 0.4297], ["Si", 0.3333, 0.0, 0.4297], ["Si", 0.1667, 0.1667, 0.4297], ["Si", 0.3333, 0.5, 0.4297], ["Si", 0.5, 0.8333, 0.4297], ["Si", 0.5, 0.3333, 0.4297], ["Si", 0.6667, 0.6667, 0.4297], ["Si", 0.8333, 0.0, 0.4297], ["Si", 0.6667, 0.1667, 0.4297], ["Si", 0.8333, 0.5, 0.4297], ["Si", 0.0, 0.8333, 0.4297], ["Si", 0.0, 0.3333, 0.4297], ["C", 1.0, 0.5, 0.4162], ["C", 0.1667, 0.8333, 0.4162], ["C", 0.0, 0.0, 0.4162], ["C", 0.1667, 0.3333, 0.4162], ["C", 0.3333, 0.6667, 0.4162], ["C", 0.3333, 0.1667, 0.4162], ["C", 0.5, 0.5, 0.4162], ["C", 0.6667, 0.8333, 0.4162], ["C", 0.5, 1.0, 0.4162], ["C", 0.6667, 0.3333, 0.4162], ["C", 0.8333, 0.6667, 0.4162], ["C", 0.8333, 0.1667, 0.4162], ["Si", 1.0, 0.5, 0.3752], ["Si", 0.1667, 0.8333, 0.3752], ["Si", 0.0, 0.0, 0.3752], ["Si", 0.1667, 0.3333, 0.3752], ["Si", 0.3333, 0.6667, 0.3752], ["Si", 0.3333, 0.1667, 0.3752], ["Si", 0.5, 0.5, 0.3752], ["Si", 0.6667, 0.8333, 0.3752], ["Si", 0.5, 1.0, 0.3752], ["Si", 0.6667, 0.3333, 0.3752], ["Si", 0.8333, 0.6667, 0.3752], ["Si", 0.8333, 0.1667, 0.3752], ["C", 0.1667, 0.6667, 0.3615], ["C", 0.3333, 0.0, 0.3615], ["C", 0.1667, 0.1667, 0.3615], ["C", 0.3333, 0.5, 0.3615], ["C", 0.5, 0.8333, 0.3615], ["C", 0.5, 0.3333, 0.3615], ["C", 0.6667, 0.6667, 0.3615], ["C", 0.8333, 0.0, 0.3615], ["C", 0.6667, 0.1667, 0.3615], ["C", 0.8333, 0.5, 0.3615], ["C", 0.0, 0.8333, 0.3615], ["C", 0.0, 0.3333, 0.3615], ["H", 0.1667, 0.6667, 0.3384], ["H", 0.3333, 0.0, 0.3384], ["H", 0.1667, 0.1667, 0.3384], ["H", 0.3333, 0.5, 0.3384], ["H", 0.5, 0.8333, 0.3384], ["H", 0.5, 0.3333, 0.3384], ["H", 0.6667, 0.6667, 0.3384], ["H", 0.8333, 0.0, 0.3384], ["H", 0.6667, 0.1667, 0.3384], ["H", 0.8333, 0.5, 0.3384], ["H", 0.0, 0.8333, 0.3384], ["H", 0.0, 0.3333, 0.3384], ["Si", 0.001, 0.5035, 0.0001], ["Si", 0.1671, 0.8346, 0.9989], ["Si", 0.0031, 0.0039, 0.0008], ["Si", 0.1673, 0.335, 0.999], ["Si", 0.3362, 0.6719, 0.9998], ["Si", 0.3326, 0.172, 0.9978], ["Si", 0.5044, 0.5042, 0.9999], ["Si", 0.6693, 0.8346, 0.0011], ["Si", 0.5034, 0.0012, 0.0007], ["Si", 0.669, 0.3341, 0.0014], ["Si", 0.8332, 0.6668, 0.0005], ["Si", 0.8344, 0.1639, 0.0006], ["C", 0.168, 0.6683, 0.0135], ["C", 0.3346, 0.0039, 0.0119], ["C", 0.1685, 0.17, 0.0137], ["C", 0.3348, 0.5026, 0.0125], ["C", 0.5017, 0.8344, 0.0144], ["C", 0.5007, 0.3344, 0.0128], ["C", 0.6689, 0.6682, 0.0146], ["C", 0.8357, 0.0, 0.0149], ["C", 0.6687, 0.1676, 0.014], ["C", 0.8353, 0.5019, 0.0142], ["C", 0.0011, 0.8348, 0.013], ["C", 0.0007, 0.3357, 0.0127], ["Si", 0.1669, 0.6669, 0.0543], ["Si", 0.3333, 0.001, 0.0537], ["Si", 0.1672, 0.1673, 0.0543], ["Si", 0.3335, 0.5005, 0.0539], ["Si", 0.5001, 0.8332, 0.0548], ["Si", 0.4995, 0.3332, 0.0541], ["Si", 0.6671, 0.667, 0.0548], ["Si", 0.8338, 0.9999, 0.055], ["Si", 0.667, 0.1666, 0.0547], ["Si", 0.8339, 0.5005, 0.0548], ["Si", 0.0001, 0.8336, 0.0542], ["Si", 0.0003, 0.3339, 0.0541], ["C", 0.1667, 0.5, 0.068], ["C", 0.3333, 0.8333, 0.068], ["C", 0.1667, 1.0, 0.068], ["C", 0.3333, 0.3333, 0.068], ["C", 0.5, 0.6667, 0.068], ["C", 0.5, 0.1667, 0.068], ["C", 0.6667, 0.5, 0.068], ["C", 0.8333, 0.8333, 0.068], ["C", 0.6667, 1.0, 0.068], ["C", 0.8333, 0.3333, 0.068], ["C", 0.0, 0.6667, 0.068], ["C", 0.0, 0.1667, 0.068], ["Si", 0.1667, 0.5, 0.109], ["Si", 0.3333, 0.8333, 0.109], ["Si", 0.1667, 1.0, 0.109], ["Si", 0.3333, 0.3333, 0.109], ["Si", 0.5, 0.6667, 0.109], ["Si", 0.5, 0.1667, 0.109], ["Si", 0.6667, 0.5, 0.109], ["Si", 0.8333, 0.8333, 0.109], ["Si", 0.6667, 1.0, 0.109], ["Si", 0.8333, 0.3333, 0.109], ["Si", 0.0, 0.6667, 0.109], ["Si", 0.0, 0.1667, 0.109], ["C", 0.1667, 0.6667, 0.1227], ["C", 0.3333, 0.0, 0.1227], ["C", 0.1667, 0.1667, 0.1227], ["C", 0.3333, 0.5, 0.1227], ["C", 0.5, 0.8333, 0.1227], ["C", 0.5, 0.3333, 0.1227], ["C", 0.6667, 0.6667, 0.1227], ["C", 0.8333, 0.0, 0.1227], ["C", 0.6667, 0.1667, 0.1227], ["C", 0.8333, 0.5, 0.1227], ["C", 0.0, 0.8333, 0.1227], ["C", 0.0, 0.3333, 0.1227], ["Si", 0.1667, 0.6667, 0.1635], ["Si", 0.3333, 0.0, 0.1635], ["Si", 0.1667, 0.1667, 0.1635], ["Si", 0.3333, 0.5, 0.1635], ["Si", 0.5, 0.8333, 0.1635], ["Si", 0.5, 0.3333, 0.1635], ["Si", 0.6667, 0.6667, 0.1635], ["Si", 0.8333, 0.0, 0.1635], ["Si", 0.6667, 0.1667, 0.1635], ["Si", 0.8333, 0.5, 0.1635], ["Si", 0.0, 0.8333, 0.1635], ["Si", 0.0, 0.3333, 0.1635], ["C", 1.0, 0.5, 0.177], ["C", 0.1667, 0.8333, 0.177], ["C", 0.0, 0.0, 0.177], ["C", 0.1667, 0.3333, 0.177], ["C", 0.3333, 0.6667, 0.177], ["C", 0.3333, 0.1667, 0.177], ["C", 0.5, 0.5, 0.177], ["C", 0.6667, 0.8333, 0.177], ["C", 0.5, 1.0, 0.177], ["C", 0.6667, 0.3333, 0.177], ["C", 0.8333, 0.6667, 0.177], ["C", 0.8333, 0.1667, 0.177], ["Si", 1.0, 0.5, 0.218], ["Si", 0.1667, 0.8333, 0.218], ["Si", 0.0, 0.0, 0.218], ["Si", 0.1667, 0.3333, 0.218], ["Si", 0.3333, 0.6667, 0.218], ["Si", 0.3333, 0.1667, 0.218], ["Si", 0.5, 0.5, 0.218], ["Si", 0.6667, 0.8333, 0.218], ["Si", 0.5, 1.0, 0.218], ["Si", 0.6667, 0.3333, 0.218], ["Si", 0.8333, 0.6667, 0.218], ["Si", 0.8333, 0.1667, 0.218], ["C", 0.1667, 0.6667, 0.2317], ["C", 0.3333, 0.0, 0.2317], ["C", 0.1667, 0.1667, 0.2317], ["C", 0.3333, 0.5, 0.2317], ["C", 0.5, 0.8333, 0.2317], ["C", 0.5, 0.3333, 0.2317], ["C", 0.6667, 0.6667, 0.2317], ["C", 0.8333, 0.0, 0.2317], ["C", 0.6667, 0.1667, 0.2317], ["C", 0.8333, 0.5, 0.2317], ["C", 0.0, 0.8333, 0.2317], ["C", 0.0, 0.3333, 0.2317], ["H", 0.1667, 0.6667, 0.2548], ["H", 0.3333, 0.0, 0.2548], ["H", 0.1667, 0.1667, 0.2548], ["H", 0.3333, 0.5, 0.2548], ["H", 0.5, 0.8333, 0.2548], ["H", 0.5, 0.3333, 0.2548], ["H", 0.6667, 0.6667, 0.2548], ["H", 0.8333, 0.0, 0.2548], ["H", 0.6667, 0.1667, 0.2548], ["H", 0.8333, 0.5, 0.2548], ["H", 0.0, 0.8333, 0.2548], ["H", 0.0, 0.3333, 0.2548], ["O", 0.7299, 0.0838, 0.8595], ["O", 0.8211, 0.8295, 0.9197], ["O", 0.1232, 0.1402, 0.7731], ["Hf", 0.891, 0.9738, 0.7621], ["Ta", 0.134, 0.904, 0.7093], ["Ta", 0.8953, 0.1326, 0.6982], ["O", 0.0715, 0.7167, 0.7312], ["O", 0.6905, 0.8092, 0.8354], ["Ta", 0.967, 0.5679, 0.8692], ["Ta", 0.6239, 0.4315, 0.8582], ["Ta", 0.8502, 0.8403, 0.6524], ["O", 0.4695, 0.3209, 0.7625], ["O", 0.9917, 0.1633, 0.9164], ["O", 0.8341, 0.311, 0.9177], ["O", 0.5102, 0.5077, 0.6265], ["O", 0.7694, 0.3887, 0.8702], ["O", 0.4905, 0.7777, 0.8746], ["O", 0.9774, 0.4865, 0.6284], ["N", 0.0781, 0.3496, 0.8037], ["Ta", 0.8343, 0.5755, 0.6994], ["Ta", 0.3025, 0.1456, 0.7704], ["O", 0.0103, 0.4147, 0.8652], ["N", 0.6629, 0.3508, 0.631], ["Hf", 0.2528, 0.1848, 0.8703], ["Hf", 0.8952, 0.2255, 0.8838], ["Ta", 0.1956, 0.1949, 0.6547], ["O", 0.9541, 0.7762, 0.684], ["O", 0.3385, 0.6927, 0.9641], ["O", 0.7737, 0.3281, 0.7793], ["O", 0.3033, 0.5363, 0.8497], ["N", 0.2995, 0.3543, 0.9031], ["O", 0.9872, 0.9208, 0.7332], ["Ta", 0.1694, 0.6803, 0.7617], ["Ta", 0.8493, 0.0009, 0.9402], ["Ta", 0.2026, 0.2182, 0.9334], ["O", 0.1716, 0.3207, 0.6279], ["O", 0.7843, 0.2053, 0.6841], ["N", 0.9006, 0.1559, 0.7399], ["Ta", 0.0569, 0.1617, 0.8173], ["Hf", 0.1807, 0.6899, 0.9357], ["O", 0.518, 0.9932, 0.9657], ["O", 0.8202, 0.6501, 0.9649], ["O", 0.1605, 0.8217, 0.9641], ["O", 0.6884, 0.6145, 0.6775], ["N", 0.2664, 0.2774, 0.8228], ["O", 0.5131, 0.679, 0.9215], ["O", 0.4613, 0.2531, 0.868], ["O", 0.1657, 0.8342, 0.6276], ["O", 0.053, 0.479, 0.7563], ["Ta", 0.3775, 0.5599, 0.889], ["O", 0.9974, 0.5161, 0.9635], ["O", 0.3382, 0.0484, 0.7987], ["O", 0.1366, 0.7083, 0.8499], ["O", 0.0749, 0.241, 0.6817], ["O", 0.1713, 0.989, 0.848], ["O", 0.358, 0.8533, 0.9183], ["Ta", 0.8222, 0.7571, 0.8229], ["O", 0.2758, 0.633, 0.7931], ["O", 0.3205, 0.1691, 0.6275], ["N", 0.8482, 0.6441, 0.8513], ["O", 0.6932, 0.8324, 0.6298], ["O", 0.0266, 0.156, 0.8579], ["O", 0.2681, 0.86, 0.6897], ["O", 0.9904, 0.6141, 0.9101], ["Ta", 0.5192, 0.8682, 0.9368], ["O", 0.1357, 0.7771, 0.7923], ["O", 0.3653, 0.7662, 0.7466], ["O", 0.1674, 0.3293, 0.9639], ["Ta", 0.4901, 0.7474, 0.7747], ["O", 0.3266, 0.6756, 0.6299], ["O", 0.964, 0.9395, 0.8067], ["O", 0.2779, 0.0323, 0.7383], ["O", 0.381, 0.3299, 0.6737], ["O", 0.8383, 0.6847, 0.628], ["Ta", 0.8206, 0.4507, 0.9372], ["O", 0.1829, 0.072, 0.9074], ["O", 0.6845, 0.3834, 0.684], ["O", 0.6894, 0.0004, 0.9172], ["O", 0.771, 0.5308, 0.7371], ["O", 0.4663, 0.5666, 0.7883], ["O", 0.698, 0.5096, 0.918], ["O", 0.5257, 0.5208, 0.9651], ["O", 0.3211, 0.1882, 0.9625], ["Ta", 0.6713, 0.6563, 0.9379], ["O", 0.9469, 0.505, 0.6828], ["O", 0.2274, 0.5693, 0.9079], ["O", 0.4842, 0.9936, 0.6296], ["O", 0.1672, 0.0508, 0.6828], ["Hf", 0.6724, 0.4456, 0.7762], ["O", 0.6109, 0.4139, 0.8185], ["O", 0.0063, 0.0151, 0.9649], ["Ta", 0.5801, 0.9082, 0.846], ["Ta", 0.2863, 0.4675, 0.8127], ["O", 0.4203, 0.9477, 0.8444], ["O", 0.8177, 0.9426, 0.685], ["Ta", 0.9239, 0.2895, 0.7727], ["O", 0.536, 0.8806, 0.8035], ["O", 0.7719, 0.6575, 0.7884], ["O", 0.8292, 0.201, 0.6294], ["O", 0.8349, 0.1405, 0.9661], ["O", 0.8656, 0.1072, 0.7951], ["O", 0.6758, 0.832, 0.758], ["O", 0.5471, 0.5455, 0.8721], ["Hf", 0.3182, 0.8362, 0.65], ["Ta", 0.8234, 0.3509, 0.6534], ["N", 0.0049, 0.0037, 0.6328], ["Ta", 0.2406, 0.8882, 0.8283], ["Ta", 0.5666, 0.4336, 0.6576], ["N", 0.6748, 0.834, 0.9639], ["O", 0.6884, 0.3393, 0.9661]]}, "structure_after_r2scan": {"lattice_angstrom": [[9.228, 5.328, 0.0], [-9.228, 5.328, 0.0], [0.0, 0.0, 46.197]], "sites_fractional": [["Si", 0.9965, 0.4983, 0.593], ["Si", 0.1644, 0.833, 0.5923], ["Si", 0.0012, 0.0021, 0.5943], ["Si", 0.1659, 0.3316, 0.5931], ["Si", 0.3314, 0.6665, 0.5944], ["Si", 0.3304, 0.1656, 0.5922], ["Si", 0.5009, 0.5019, 0.5916], ["Si", 0.6696, 0.8333, 0.594], ["Si", 0.4984, 0.0002, 0.5941], ["Si", 0.6634, 0.3352, 0.5931], ["Si", 0.8339, 0.668, 0.5921], ["Si", 0.832, 0.1712, 0.5939], ["C", 0.1646, 0.6653, 0.5799], ["C", 0.3328, 1.0, 0.5795], ["C", 0.165, 0.166, 0.5791], ["C", 0.3323, 0.5009, 0.5804], ["C", 0.5011, 0.8333, 0.581], ["C", 0.4974, 0.3329, 0.5792], ["C", 0.6672, 0.6679, 0.5789], ["C", 0.8337, 0.0033, 0.581], ["C", 0.664, 0.1672, 0.5802], ["C", 0.8318, 0.5005, 0.5793], ["C", 0.9998, 0.8354, 0.5794], ["C", 0.0005, 0.3338, 0.5798], ["Si", 0.1661, 0.666, 0.539], ["Si", 0.3334, 0.0001, 0.5387], ["Si", 0.1657, 0.166, 0.5386], ["Si", 0.3328, 0.5003, 0.539], ["Si", 0.5004, 0.8333, 0.5394], ["Si", 0.4996, 0.3329, 0.5385], ["Si", 0.6668, 0.6671, 0.5385], ["Si", 0.8336, 0.0008, 0.5394], ["Si", 0.6659, 0.1664, 0.5391], ["Si", 0.833, 0.5001, 0.5386], ["Si", 0.0001, 0.834, 0.5387], ["Si", 0.0001, 0.3332, 0.5389], ["C", 0.1667, 0.5, 0.5252], ["C", 0.3333, 0.8333, 0.5252], ["C", 0.1667, 1.0, 0.5252], ["C", 0.3333, 0.3333, 0.5252], ["C", 0.5, 0.6667, 0.5252], ["C", 0.5, 0.1667, 0.5252], ["C", 0.6667, 0.5, 0.5252], ["C", 0.8333, 0.8333, 0.5252], ["C", 0.6667, 1.0, 0.5252], ["C", 0.8333, 0.3333, 0.5252], ["C", 0.0, 0.6667, 0.5252], ["C", 0.0, 0.1667, 0.5252], ["Si", 0.1667, 0.5, 0.4842], ["Si", 0.3333, 0.8333, 0.4842], ["Si", 0.1667, 1.0, 0.4842], ["Si", 0.3333, 0.3333, 0.4842], ["Si", 0.5, 0.6667, 0.4842], ["Si", 0.5, 0.1667, 0.4842], ["Si", 0.6667, 0.5, 0.4842], ["Si", 0.8333, 0.8333, 0.4842], ["Si", 0.6667, 1.0, 0.4842], ["Si", 0.8333, 0.3333, 0.4842], ["Si", 0.0, 0.6667, 0.4842], ["Si", 0.0, 0.1667, 0.4842], ["C", 0.1667, 0.6667, 0.4705], ["C", 0.3333, 0.0, 0.4705], ["C", 0.1667, 0.1667, 0.4705], ["C", 0.3333, 0.5, 0.4705], ["C", 0.5, 0.8333, 0.4705], ["C", 0.5, 0.3333, 0.4705], ["C", 0.6667, 0.6667, 0.4705], ["C", 0.8333, 0.0, 0.4705], ["C", 0.6667, 0.1667, 0.4705], ["C", 0.8333, 0.5, 0.4705], ["C", 0.0, 0.8333, 0.4705], ["C", 0.0, 0.3333, 0.4705], ["Si", 0.1667, 0.6667, 0.4297], ["Si", 0.3333, 0.0, 0.4297], ["Si", 0.1667, 0.1667, 0.4297], ["Si", 0.3333, 0.5, 0.4297], ["Si", 0.5, 0.8333, 0.4297], ["Si", 0.5, 0.3333, 0.4297], ["Si", 0.6667, 0.6667, 0.4297], ["Si", 0.8333, 0.0, 0.4297], ["Si", 0.6667, 0.1667, 0.4297], ["Si", 0.8333, 0.5, 0.4297], ["Si", 0.0, 0.8333, 0.4297], ["Si", 0.0, 0.3333, 0.4297], ["C", 1.0, 0.5, 0.4162], ["C", 0.1667, 0.8333, 0.4162], ["C", 0.0, 0.0, 0.4162], ["C", 0.1667, 0.3333, 0.4162], ["C", 0.3333, 0.6667, 0.4162], ["C", 0.3333, 0.1667, 0.4162], ["C", 0.5, 0.5, 0.4162], ["C", 0.6667, 0.8333, 0.4162], ["C", 0.5, 1.0, 0.4162], ["C", 0.6667, 0.3333, 0.4162], ["C", 0.8333, 0.6667, 0.4162], ["C", 0.8333, 0.1667, 0.4162], ["Si", 1.0, 0.5, 0.3752], ["Si", 0.1667, 0.8333, 0.3752], ["Si", 0.0, 0.0, 0.3752], ["Si", 0.1667, 0.3333, 0.3752], ["Si", 0.3333, 0.6667, 0.3752], ["Si", 0.3333, 0.1667, 0.3752], ["Si", 0.5, 0.5, 0.3752], ["Si", 0.6667, 0.8333, 0.3752], ["Si", 0.5, 1.0, 0.3752], ["Si", 0.6667, 0.3333, 0.3752], ["Si", 0.8333, 0.6667, 0.3752], ["Si", 0.8333, 0.1667, 0.3752], ["C", 0.1667, 0.6667, 0.3615], ["C", 0.3333, 0.0, 0.3615], ["C", 0.1667, 0.1667, 0.3615], ["C", 0.3333, 0.5, 0.3615], ["C", 0.5, 0.8333, 0.3615], ["C", 0.5, 0.3333, 0.3615], ["C", 0.6667, 0.6667, 0.3615], ["C", 0.8333, 0.0, 0.3615], ["C", 0.6667, 0.1667, 0.3615], ["C", 0.8333, 0.5, 0.3615], ["C", 0.0, 0.8333, 0.3615], ["C", 0.0, 0.3333, 0.3615], ["H", 0.1667, 0.6667, 0.3384], ["H", 0.3333, 0.0, 0.3384], ["H", 0.1667, 0.1667, 0.3384], ["H", 0.3333, 0.5, 0.3384], ["H", 0.5, 0.8333, 0.3384], ["H", 0.5, 0.3333, 0.3384], ["H", 0.6667, 0.6667, 0.3384], ["H", 0.8333, 0.0, 0.3384], ["H", 0.6667, 0.1667, 0.3384], ["H", 0.8333, 0.5, 0.3384], ["H", 0.0, 0.8333, 0.3384], ["H", 0.0, 0.3333, 0.3384], ["Si", 0.9995, 0.5, 0.0002], ["Si", 0.1657, 0.8314, 0.9987], ["Si", 0.0022, 0.001, 0.0007], ["Si", 0.1658, 0.3318, 0.9991], ["Si", 0.3343, 0.6683, 0.9999], ["Si", 0.3322, 0.1685, 0.9984], ["Si", 0.5029, 0.5009, 0.9998], ["Si", 0.6671, 0.831, 0.001], ["Si", 0.5019, 0.9982, 0.0006], ["Si", 0.6679, 0.3307, 0.0015], ["Si", 0.8312, 0.6635, 0.0002], ["Si", 0.8327, 0.1606, 0.0004], ["C", 0.1665, 0.6655, 0.0134], ["C", 0.3334, 0.0007, 0.0118], ["C", 0.1676, 0.1672, 0.0137], ["C", 0.3336, 0.4997, 0.0123], ["C", 0.5002, 0.8317, 0.0142], ["C", 0.5002, 0.3321, 0.0128], ["C", 0.6673, 0.6653, 0.0143], ["C", 0.8345, 0.9972, 0.0146], ["C", 0.6674, 0.1644, 0.014], ["C", 0.8341, 0.4993, 0.014], ["C", 0.9998, 0.832, 0.0126], ["C", 0.9993, 0.3326, 0.0126], ["Si", 0.1666, 0.6663, 0.0543], ["Si", 0.3331, 0.0003, 0.0537], ["Si", 0.1669, 0.1668, 0.0544], ["Si", 0.3333, 0.5, 0.0539], ["Si", 0.4999, 0.8327, 0.0547], ["Si", 0.4996, 0.3328, 0.0542], ["Si", 0.6669, 0.6665, 0.0547], ["Si", 0.8335, 0.9992, 0.0549], ["Si", 0.6668, 0.166, 0.0547], ["Si", 0.8337, 0.5001, 0.0547], ["Si", 0.9997, 0.833, 0.0541], ["Si", 0.9999, 0.3332, 0.0541], ["C", 0.1667, 0.5, 0.068], ["C", 0.3333, 0.8333, 0.068], ["C", 0.1667, 1.0, 0.068], ["C", 0.3333, 0.3333, 0.068], ["C", 0.5, 0.6667, 0.068], ["C", 0.5, 0.1667, 0.068], ["C", 0.6667, 0.5, 0.068], ["C", 0.8333, 0.8333, 0.068], ["C", 0.6667, 1.0, 0.068], ["C", 0.8333, 0.3333, 0.068], ["C", 0.0, 0.6667, 0.068], ["C", 0.0, 0.1667, 0.068], ["Si", 0.1667, 0.5, 0.109], ["Si", 0.3333, 0.8333, 0.109], ["Si", 0.1667, 1.0, 0.109], ["Si", 0.3333, 0.3333, 0.109], ["Si", 0.5, 0.6667, 0.109], ["Si", 0.5, 0.1667, 0.109], ["Si", 0.6667, 0.5, 0.109], ["Si", 0.8333, 0.8333, 0.109], ["Si", 0.6667, 1.0, 0.109], ["Si", 0.8333, 0.3333, 0.109], ["Si", 0.0, 0.6667, 0.109], ["Si", 0.0, 0.1667, 0.109], ["C", 0.1667, 0.6667, 0.1227], ["C", 0.3333, 0.0, 0.1227], ["C", 0.1667, 0.1667, 0.1227], ["C", 0.3333, 0.5, 0.1227], ["C", 0.5, 0.8333, 0.1227], ["C", 0.5, 0.3333, 0.1227], ["C", 0.6667, 0.6667, 0.1227], ["C", 0.8333, 0.0, 0.1227], ["C", 0.6667, 0.1667, 0.1227], ["C", 0.8333, 0.5, 0.1227], ["C", 0.0, 0.8333, 0.1227], ["C", 0.0, 0.3333, 0.1227], ["Si", 0.1667, 0.6667, 0.1635], ["Si", 0.3333, 0.0, 0.1635], ["Si", 0.1667, 0.1667, 0.1635], ["Si", 0.3333, 0.5, 0.1635], ["Si", 0.5, 0.8333, 0.1635], ["Si", 0.5, 0.3333, 0.1635], ["Si", 0.6667, 0.6667, 0.1635], ["Si", 0.8333, 0.0, 0.1635], ["Si", 0.6667, 0.1667, 0.1635], ["Si", 0.8333, 0.5, 0.1635], ["Si", 0.0, 0.8333, 0.1635], ["Si", 0.0, 0.3333, 0.1635], ["C", 1.0, 0.5, 0.177], ["C", 0.1667, 0.8333, 0.177], ["C", 0.0, 0.0, 0.177], ["C", 0.1667, 0.3333, 0.177], ["C", 0.3333, 0.6667, 0.177], ["C", 0.3333, 0.1667, 0.177], ["C", 0.5, 0.5, 0.177], ["C", 0.6667, 0.8333, 0.177], ["C", 0.5, 1.0, 0.177], ["C", 0.6667, 0.3333, 0.177], ["C", 0.8333, 0.6667, 0.177], ["C", 0.8333, 0.1667, 0.177], ["Si", 1.0, 0.5, 0.218], ["Si", 0.1667, 0.8333, 0.218], ["Si", 0.0, 0.0, 0.218], ["Si", 0.1667, 0.3333, 0.218], ["Si", 0.3333, 0.6667, 0.218], ["Si", 0.3333, 0.1667, 0.218], ["Si", 0.5, 0.5, 0.218], ["Si", 0.6667, 0.8333, 0.218], ["Si", 0.5, 1.0, 0.218], ["Si", 0.6667, 0.3333, 0.218], ["Si", 0.8333, 0.6667, 0.218], ["Si", 0.8333, 0.1667, 0.218], ["C", 0.1667, 0.6667, 0.2317], ["C", 0.3333, 0.0, 0.2317], ["C", 0.1667, 0.1667, 0.2317], ["C", 0.3333, 0.5, 0.2317], ["C", 0.5, 0.8333, 0.2317], ["C", 0.5, 0.3333, 0.2317], ["C", 0.6667, 0.6667, 0.2317], ["C", 0.8333, 0.0, 0.2317], ["C", 0.6667, 0.1667, 0.2317], ["C", 0.8333, 0.5, 0.2317], ["C", 0.0, 0.8333, 0.2317], ["C", 0.0, 0.3333, 0.2317], ["H", 0.1667, 0.6667, 0.2548], ["H", 0.3333, 0.0, 0.2548], ["H", 0.1667, 0.1667, 0.2548], ["H", 0.3333, 0.5, 0.2548], ["H", 0.5, 0.8333, 0.2548], ["H", 0.5, 0.3333, 0.2548], ["H", 0.6667, 0.6667, 0.2548], ["H", 0.8333, 0.0, 0.2548], ["H", 0.6667, 0.1667, 0.2548], ["H", 0.8333, 0.5, 0.2548], ["H", 0.0, 0.8333, 0.2548], ["H", 0.0, 0.3333, 0.2548], ["O", 0.7241, 0.0529, 0.858], ["O", 0.8156, 0.8208, 0.9195], ["O", 0.086, 0.0907, 0.7734], ["Hf", 0.8656, 0.9399, 0.7612], ["Ta", 0.1284, 0.8968, 0.7098], ["Ta", 0.8876, 0.1186, 0.6984], ["O", 0.0443, 0.6937, 0.7302], ["O", 0.6498, 0.7636, 0.8309], ["Ta", 0.958, 0.5512, 0.8691], ["Ta", 0.6121, 0.4236, 0.859], ["Ta", 0.8506, 0.8357, 0.6521], ["O", 0.4558, 0.2989, 0.7639], ["O", 0.9848, 0.1515, 0.9157], ["O", 0.8256, 0.3003, 0.9162], ["O", 0.5117, 0.502, 0.627], ["O", 0.7546, 0.3748, 0.8683], ["O", 0.47, 0.7489, 0.8719], ["O", 0.9744, 0.4814, 0.6282], ["N", 0.0563, 0.318, 0.8024], ["Ta", 0.8372, 0.5686, 0.6998], ["Ta", 0.2855, 0.1323, 0.775], ["O", 0.9933, 0.3909, 0.8648], ["N", 0.6636, 0.3456, 0.6307], ["Hf", 0.2308, 0.1633, 0.8715], ["Hf", 0.8821, 0.2027, 0.8834], ["Ta", 0.1933, 0.1905, 0.6553], ["O", 0.9525, 0.7686, 0.6829], ["O", 0.336, 0.6869, 0.964], ["O", 0.7443, 0.2997, 0.7817], ["O", 0.2947, 0.485, 0.8494], ["N", 0.2926, 0.3386, 0.904], ["O", 0.9619, 0.8984, 0.7312], ["Ta", 0.139, 0.6533, 0.7614], ["Ta", 0.8427, 0.992, 0.9403], ["Ta", 0.1977, 0.206, 0.9351], ["O", 0.1683, 0.3151, 0.6284], ["O", 0.7817, 0.1953, 0.6839], ["N", 0.8796, 0.1312, 0.7405], ["Ta", 0.0351, 0.1296, 0.815], ["Hf", 0.176, 0.683, 0.9356], ["O", 0.5142, 0.9877, 0.9654], ["O", 0.8155, 0.645, 0.9644], ["O", 0.1588, 0.8158, 0.9638], ["O", 0.6873, 0.6036, 0.678], ["N", 0.2516, 0.2429, 0.814], ["O", 0.5058, 0.671, 0.9213], ["O", 0.4424, 0.2465, 0.8634], ["O", 0.1693, 0.8322, 0.6278], ["O", 0.0161, 0.4515, 0.7573], ["Ta", 0.3665, 0.5423, 0.8893], ["O", 0.9958, 0.5093, 0.9635], ["O", 0.329, 0.0248, 0.7992], ["O", 0.1309, 0.6852, 0.85], ["O", 0.0706, 0.2295, 0.683], ["O", 0.1632, 0.971, 0.8484], ["O", 0.3537, 0.8424, 0.9175], ["Ta", 0.7874, 0.7118, 0.8205], ["O", 0.2467, 0.5973, 0.7922], ["O", 0.3183, 0.1655, 0.6278], ["N", 0.8486, 0.6358, 0.8514], ["O", 0.6947, 0.8293, 0.6294], ["O", 0.0311, 0.1484, 0.8569], ["O", 0.2599, 0.8501, 0.6908], ["O", 0.9855, 0.6025, 0.91], ["Ta", 0.5129, 0.8583, 0.9372], ["O", 0.1212, 0.7557, 0.7928], ["O", 0.3321, 0.7365, 0.7459], ["O", 0.1637, 0.3224, 0.9637], ["Ta", 0.462, 0.7221, 0.7731], ["O", 0.3256, 0.6748, 0.6299], ["O", 0.9272, 0.9046, 0.8093], ["O", 0.2502, 0.015, 0.7414], ["O", 0.3785, 0.3242, 0.6743], ["O", 0.8382, 0.6819, 0.6276], ["Ta", 0.8189, 0.4401, 0.9373], ["O", 0.1745, 0.058, 0.9081], ["O", 0.6862, 0.375, 0.6833], ["O", 0.6838, 0.9899, 0.9167], ["O", 0.7499, 0.4979, 0.7358], ["O", 0.4429, 0.541, 0.7856], ["O", 0.6945, 0.4963, 0.9185], ["O", 0.522, 0.5144, 0.9647], ["O", 0.3213, 0.1822, 0.9629], ["Ta", 0.6655, 0.646, 0.9369], ["O", 0.9465, 0.4962, 0.683], ["O", 0.2199, 0.5559, 0.908], ["O", 0.4822, 0.99, 0.6297], ["O", 0.1647, 0.0437, 0.6834], ["Hf", 0.6615, 0.4301, 0.7745], ["O", 0.6149, 0.4557, 0.8188], ["O", 0.0055, 0.0123, 0.9644], ["Ta", 0.5654, 0.8822, 0.844], ["Ta", 0.2674, 0.4384, 0.8104], ["O", 0.4106, 0.9304, 0.8454], ["O", 0.8069, 0.9303, 0.6844], ["Ta", 0.8932, 0.2579, 0.7734], ["O", 0.5017, 0.8537, 0.8024], ["O", 0.7821, 0.6487, 0.7825], ["O", 0.827, 0.1942, 0.6291], ["O", 0.8315, 0.1347, 0.9658], ["O", 0.8398, 0.0767, 0.7953], ["O", 0.6452, 0.8073, 0.7564], ["O", 0.552, 0.5403, 0.8778], ["Hf", 0.3191, 0.8333, 0.6506], ["Ta", 0.822, 0.3431, 0.653], ["N", 0.0048, 1.0, 0.6328], ["Ta", 0.2308, 0.8682, 0.8289], ["Ta", 0.5656, 0.425, 0.6581], ["N", 0.6701, 0.8266, 0.9635], ["O", 0.6862, 0.3311, 0.9661]]}, "definitions": "The barrier for holes is the channel's valence edge less the insulator's, and that for electrons is the insulator's conduction edge less the channel's. By our own rule, the glass's valence edge passes over one filled level for every 20 anions, which in oxides usually puts it 0.2 to 0.7 eV under the highest, and with nitrogen can put it further. Its conduction edge passes over up to as many empty levels that are spread over fewer than ten atoms.", "run_times": ["r²SCAN and HSE06 on the channel's crystal (8 atoms): 8 s on 16 vCPUs (Intel Xeon).", "melt, quench and vibrations of the glass with PET-MAD, 6 runs (99 atoms): 874 to 940 s each on 4 vCPUs (Intel Xeon).", "r²SCAN relaxation of the glass in the DFT code, 6 runs (99 atoms): 133 to 1,050 s each on 16 vCPUs (AMD EPYC, Intel Xeon).", "levels of the glass in the DFT code, once with HSE06 and twice with dielectric-dependent PBE0, 6 runs (99 atoms): 275 to 479 s each on 16 vCPUs (AMD EPYC, Intel Xeon).", "melt and quench of the insulator on the channel with PET-MAD, 10 runs (278 atoms): 1,269 to 2,013 s each on 16 vCPUs (AMD EPYC).", "r²SCAN relaxation of the stack in the DFT code, 10 runs (374 atoms): 279 to 721 s each on 16 vCPUs (AMD EPYC, Intel Xeon)."]}